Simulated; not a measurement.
{"formula": "Sr2YF8", "space_group": "P-1", "property": "electric field gradients and quadrupole couplings", "method": {"name": "r²SCAN", "program": "dft", "known_error": "In our tests on 74 crystals, none a known magnet or with a U, 83 quadrupole couplings lay typically 10% from the measured ones, but small ones can be far off, and in four salts with nearly degenerate d orbitals Fe's Mössbauer splittings were mostly 1.6 to 3 times too large."}, "notes": ["The gradients are for atoms at rest. Vzz is the tensor's principal value of largest size. A coupling is the size of eQVzz/h, for the isotope's tabulated quadrupole moment Q (Stone, IAEA, INDC(NDS)-0833, 2021). A site's number counts its element's sites in the structure's order.", "The gradients are those of the magnetic state, whose order, uneven filling of the orbitals or slight distortion can give a site a gradient or an asymmetry that the structure's symmetry forbids. Where it makes a site's atoms differ, the largest is given. An NQR line leaves out the hyperfine field of that order, which would split it.", "The remaining notes are on the crystal's structure and ground state.", "Where the moments lie on non-metals, the gap in r²SCAN can be far narrower than a hybrid functional's.", "r²SCAN can choose the wrong magnetic order, or give one to a crystal that really has none."], "caution": "Some of these results are doubtful; see the notes after them.", "values": {"sites": {"Sr1": {"Vzz_1e21_V_per_m2": -4.27, "asymmetry": 0.92, "Vzz_axis": "at 35° to its shortest bond (to F)", "isotope": "87Sr", "quadrupole_coupling_size_MHz": 31.5, "highest_NQR_line_MHz": 4.87}, "Sr2": {"Vzz_1e21_V_per_m2": 2.77, "asymmetry": 0.53, "Vzz_axis": "at 86° to its shortest bond (to F)", "isotope": "87Sr", "quadrupole_coupling_size_MHz": 20.4, "highest_NQR_line_MHz": 3.32}, "Y1": {"Vzz_1e21_V_per_m2": 11.4, "asymmetry": 0.22}, "Y2": {"Vzz_1e21_V_per_m2": 8.77, "asymmetry": 0.18}, "F1": {"Vzz_1e21_V_per_m2": -1.62, "asymmetry": 0.85}, "F2": {"Vzz_1e21_V_per_m2": 2.2, "asymmetry": 0.34}, "F3": {"Vzz_1e21_V_per_m2": 2.3, "asymmetry": 0.58}, "F4": {"Vzz_1e21_V_per_m2": 1.63, "asymmetry": 0.26}, "F5": {"Vzz_1e21_V_per_m2": 28.8, "asymmetry": 0.03}, "F6": {"Vzz_1e21_V_per_m2": 3.29, "asymmetry": 0.68}, "F7": {"Vzz_1e21_V_per_m2": 20.1, "asymmetry": 0.12}, "F8": {"Vzz_1e21_V_per_m2": 2.18, "asymmetry": 0.66}}}, "structure": {"cell": {"a": 6.807, "b": 6.942, "c": 7.457, "alpha": 64.7, "beta": 82.29, "gamma": 71.5}, "sites": [["Sr", "2i", 0.0058, 0.6349, 0.6804], ["Sr", "2i", 0.4777, 0.7851, 0.3529], ["Y", "1a", 0, 0, 0], ["Y", "1e", 0.5, 0.5, 0], ["F", "2i", 0.0724, 0.9862, 0.2873], ["F", "2i", 0.1445, 0.6145, 0.0004], ["F", "2i", 0.1812, 0.2294, 0.814], ["F", "2i", 0.2234, 0.5234, 0.4263], ["F", "2i", 0.2986, 0.0649, 0.5147], ["F", "2i", 0.3633, 0.8211, 0.0409], ["F", "2i", 0.3734, 0.2035, 0.2293], ["F", "2i", 0.3848, 0.5773, 0.7049]], "relaxed_in": "r²SCAN", "starting_structure": "a calculated one from the Alexandria database"}, "ground_state": {"method": "r²SCAN", "program": "dft", "energy_above_hull_meV_per_atom": 79, "magnetic_order": "antiferromagnetic", "kind_of_order_is_decided_in_this_method": false}, "notes_on_the_results": {"notes": ["Where the asymmetry is near 1, Vzz's sign and axis say little.", "The remaining notes are on the crystal's structure and ground state.", "The crystal's relaxation began in space group C2/m with 11 atoms in the primitive cell, and didn't keep that symmetry.", "Against the structure on which the magnetic orders were first compared, the lowest one's relaxation strains the crystal by up to 4.1% and shifts atoms by up to 0.37 Å."]}, "run_times": {"this_property": ["r²SCAN single point with electric field gradients (44 atoms, 144 k-points, spin-polarised): 3.4 min on 16 vCPUs (AMD EPYC)."]}}